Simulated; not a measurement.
{"formula": "PtZn4", "space_group": "Im-3m", "property": "plasma frequency and Fermi velocity", "method": {"name": "r²SCAN", "program": "The DFT code and BoltzTraP2 26.3.1", "known_error": "In our tests on 28 metals, its plasma frequencies missed the measured ones by 13% in the median and were mostly too high, most of all in the magnets Fe and FeSn, at 1.7 and 2.6 times the measured."}, "notes": ["BoltzTraP2 interpolated the bands from 220 irreducible k-points. The sums over the Fermi surface are at 300 K, without spin–orbit coupling. The plasma frequency is Drude's, unscreened. All electrons are taken to have one mean free path λ, which isn't calculated. Correlations that make electrons heavier are left out.", "The remaining notes are on the crystal's structure and ground state.", "Another structure of this formula, one from Alexandria in space group I4/m, lies 46 meV per atom below the crystal."], "caution": "Some of these results are doubtful; see the notes after them.", "structure": {"cell": {"a": 5.718}, "sites": [["Pt", "2a", 0, 0, 0], ["Zn", "8c", 0.25, 0.25, 0.25]], "relaxed_in": "r²SCAN", "starting_structure": "a calculated one from the Alexandria database"}, "values": {"plasma_frequency_eV": 1.22, "rms_fermi_velocity_1e5_m_per_s": 3.01, "resistivity_times_mean_free_path_1e-16_ohm_m2": 106}, "ground_state": {"method": "r²SCAN", "program": "dft", "energy_above_hull_meV_per_atom": 70, "magnetic_order": "none"}, "notes_on_the_results": {"notes": ["On their own k-mesh, these sums have 0.12 states per eV and atom at the Fermi level.", "In this method it has few carriers, whose number rests on a slight overlap of the bands, so these figures are only rough.", "The remaining notes are on the crystal's structure and ground state.", "The ground state's bands, in r²SCAN, touch or overlap only slightly, and that functional can close a real gap."]}, "run_times": {"this_property": ["r²SCAN single point with band energies, 5 runs (5 atoms, 8×8×8 k-mesh): from 6 s (bands at 47 k-points) to 23 s (bands at 320 k-points) on 4 vCPUs (Intel Xeon), summing to 67 s.", "BoltzTraP2, band interpolation and Boltzmann transport, 3 runs (5 atoms, 5 bands): from 4 s (220 irreducible k-points) to 6 s (84 irreducible k-points) on 4 vCPUs (AMD EPYC), summing to 16 s.", "Together these used 5.5 vCPU-minutes."]}}